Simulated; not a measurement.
{"formula": "Bi2GeTe4", "space_group": "R-3m", "property": "point defect", "of": {"defect": "Te vacancy", "site": ["Te", "6c", 0, 0, 0.1308]}, "method": {"name": "r²SCAN+rVV10 supercell at one k-point, searched from several starting structures in PBEsol, corrected for its size, and set against HSE06's band edges", "program": "VASP 6.6.1, with our DFT code for the band edges and the permittivity, and pydefect 0.10.1 for the correction", "known_error": "Seven anion vacancies' levels were 0.6 eV from measured ones on average; formation energies were 0.5 eV off for Schottky and Frenkel pairs, nearly all in halides, and a like calculation of neutral oxygen vacancies was 0.8 eV off."}, "notes": ["Charges from +2 to −2 were calculated, in a supercell of 49 atoms whose images lie 11.5 Å apart. There, at one mean-value k-point, away from Γ, VASP relaxed 16 defect structures with PBEsol, and then, with r²SCAN+rVV10, the best at each charge that the defect held. A relaxation stops, often at its first step in the second functional, once it is predicted to gain under 4 meV more in the first or 8 meV in the second, and that gain is counted. One that runs out of steps may have up to 50 meV left. The size correction (after Kumagai and Oba) uses a static permittivity of 32 to over 200 by axis. Of two sites it is on the one that is lowest at a charge of +2, by 0.25 eV in PBEsol. Its other charges were started only there, and on another site its levels may differ.", "Only the nearest neighbours are listed, so longer bonds may be left out.", "The remaining notes are on the crystal's structure and ground state.", "Without spin–orbit coupling, the gap in r²SCAN+rVV10 of a compound of Pb, Bi or Po can be far wider than the real one, as it is in PbTe and Bi₂Te₃.", "With spin–orbit coupling a gap in r²SCAN+rVV10 is usually too narrow, so it needn't be nearer the real one than the gap without."], "caution": "Some of these results are doubtful; see the notes after them.", "values": {"host_band_gap_eV": 1.0, "stable_charges": [2, -2], "further_charges_may_be_stable": true, "transition_levels": [{"charges": "+2/-2", "above_valence_band_eV": 0.54, "below_conduction_band_eV": 0.46}], "formation_energy_with_fermi_level_at_valence_band_top_eV": {"+2": 0.49, "+1": 1.21, "0": 1.6, "-1": 2.35, "-2": 2.67}, "formation_energy_with_fermi_level_in_mid_gap_eV": 1.5, "growth_for_these_energies": {"favours_the_defect": "most", "chemical_potentials_from_elements_at_0_K_eV": {"Te": -0.18}, "in_equilibrium_with": ["the phases into which the crystal would decompose, in its place", "elemental Ge", "solid Bi₂Te₃ from the Materials Project"]}, "capture_of_a_carrier": {"charge_before": -1, "captures": "electron", "zero_phonon_line_eV": 0.69, "relaxation_energy_eV": 0.39, "mean_phonon_energy_meV": 6, "huang_rhys_factor": 61.5, "classical_barrier_to_nonradiative_capture_eV": 0.06, "emission_peak_if_radiative_eV": null, "emission_width_at_300_K_eV": null}}, "structure": {"cell": {"a": 4.335, "c": 41.922}, "sites": [["Bi", "6c", 0, 0, 0.4225], ["Ge", "3a", 0, 0, 0], ["Te", "6c", 0, 0, 0.1308], ["Te", "6c", 0, 0, 0.294]], "relaxed_in": "r²SCAN+rVV10", "starting_structure": "a calculated one from the Materials Project"}, "ground_state": {"method": "r²SCAN+rVV10", "program": "our DFT code", "energy_above_hull_meV_per_atom": 22, "magnetic_order": "none"}, "notes_on_the_results": {"notes": ["Aligned by the mean electrostatic potential, HSE06's valence-band top lies 0.13 eV below r²SCAN+rVV10's, and its conduction-band bottom 0.08 eV above r²SCAN+rVV10's, whose gap is 0.79 eV with the supercell's settings. Spin–orbit coupling is left out, and may narrow that gap by up to about 1 eV. Unless it is said below, a deep level stays put while those edges move, so its depth changes by that edge's shift.", "The level (+2/−2) takes more than one electron at once (negative U), and there the charge +1 lies 0.18 eV higher, 0 lies 0.02 eV higher and −1 lies 0.23 eV higher.", "At a charge of +2, its 3 nearest Bi (at first 3.05 Å away) move about 0.25 Å outwards. At a charge of −2, one Bi atom nearby moves 1.3 Å towards the site, and then has 4 Te at 3.06 to 3.63 Å and 2 Bi at 3.13 to 3.29 Å.", "At a charge of 0 it or the atoms near it can rearrange, but the best such structure that was found misses being stable by 0.02 eV where it comes nearest: its 3 nearest Bi (at first 3.05 Å away) move by up to 0.1 Å outwards and 0.3 Å inwards.", "These energies put the crystal 22 meV per atom above its competing phases of other formulas, which is within the functional's error, so it is taken as level with them, which narrows the chemical potentials' range or fixes them.", "At a charge of −1 the defect can capture an electron from the conduction-band bottom, which frees 0.69 eV. The atoms then move, by 13.1 amu^½ Å in mass-weighted distance, and give 0.39 eV to phonons, so the emission peaks at 0.30 eV. Of that relaxation, 0.06 eV is the correction for the cell's size, mostly for the ions' polarisation beyond it. The motion and its forces are only those within the cell. By the forces that set off that motion, the phonons' mean energy is 6 meV, and so the Huang–Rhys factor is 62. That makes the band 0.12 eV wide at half its height in the cold, and 0.34 eV at 300 K. The two states' parabolas cross 0.06 eV up, which is the classical barrier to capture without light. Any error in HSE06's gap passes into these energies. This capture is at the level (−1/−2), 0.31 eV above the valence-band top and 0.69 eV below the conduction-band bottom. That isn't among the levels above, since the state at a charge of −1 misses being stable by 0.23 eV where it comes nearest. In that state, with one unpaired electron and 39% of the atoms' spin on one Bi, its 3 nearest Bi (at first 3.05 Å away) move by 0.2 to 0.4 Å inwards. Stiff modes rule the phonons' mean energy, so the Huang–Rhys factor is a lower bound. By these energies so much of what the capture frees goes to phonons that it would hardly give light, so its peak and width are only for information. In our tests in GaN, this method's emission peaks were 0.15 to 0.9 eV too low.", "Not every starting structure settled in the search for a distortion that traps an electron at a charge of +2, so a lower state at a charge of +1 may have been missed."]}, "run_times": {"this_property": ["Our DFT code, r²SCAN single point, 2 runs (7 atoms): 5 s (49 k-points) and 6 s (196 k-points) on 4 vCPUs.", "Our DFT code, r²SCAN single point with band energies, 4 runs (7 atoms): from 6 s (49 k-points, bands at 42 k-points) to 17 s (49 k-points, bands at 24 k-points) on 4 vCPUs (Intel Xeon), summing to 42 s.", "Our DFT code, HSE06 single point with band energies (7 atoms, 100 k-points, bands at 6 k-points): 2.0 min on 16 vCPUs (Intel Xeon 6975P-C).", "Our DFT code, r²SCAN DFPT Γ-point phonons, permittivity and Born charges with their ground state (7 atoms, 98 k-points, 784-point k-mesh for the density and further k-points of its own for the field's response): 7.8 min on 4 vCPUs (Intel Xeon 6975P-C).", "Our DFT code, r²SCAN DFPT Γ-point phonons with their ground state (7 atoms, 432 k-points): 5 s on one H100 GPU.", "pydefect, finite-size charge corrections, 18 runs: 2 to 3 s each on 4 vCPUs, summing to 44 s.", "Its runs, timed or not, include those on the perfect crystal, and any on an element, but not those behind its hull of competing phases."]}}